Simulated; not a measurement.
{"formula": "La2CuFeO6", "space_group": "P2_1/c", "property": "relaxed structure and formation energy", "method": {"name": "r²SCAN+U (U = 2.5 eV on Fe)", "program": "dft", "known_error": "On oxides and halides with a U in our tests, it missed measured formation enthalpies by 0.03 eV per atom and volumes by 1% on average. Its competing phases and elements may have used one too. Put on one zero, their energies agreed within 0.13 meV per atom in nine of ten, but about one magnetic run in fifty ended in another state."}, "notes": ["A learned potential took the relaxation's first steps, and DFT finished it. No distortion of lower symmetry was looked for, except any that an order of spins or orbitals brings, so the crystal may be unstable against one.", "The hull is built from a list of measured and predicted phases of these elements, in the same method. Most of those were relaxed by a learned potential and then loosely by DFT, which in a few left the potential's cell as it was.", "The energies of the metals with a U, and of O₂, F₂ and Cl₂, each have a shift that is fitted to measured formation enthalpies.", "A label such as O1 counts that element's sites, in the structure's order.", "Through its 9 O, La shares faces with 1 Cu and 1 Fe, edges with 6 La, 3 Cu and 3 Fe, and corners with 6 La. Through its 6 O, Cu shares faces with 2 La, edges with 6 La, and corners with 6 Fe. Through its 6 O, Fe shares faces with 2 La, edges with 6 La, and corners with 6 Cu.", "The formation energy is relative to double hcp La, fcc Cu, Fe's fitted energy and O₂'s fitted energy.", "Our list of phases has no other structure of this formula, so none was compared.", "r²SCAN binds monovalent Cu in oxides too weakly against divalent Cu and the metal, by about 0.1 eV for each Cu atom in our test against measurement. So it makes Cu₂O unstable against CuO and Cu, though the real one is stable.", "r²SCAN+U can choose the wrong magnetic order, or give one to a crystal that really has none."], "caution": "Some of these results are doubtful; see the notes after them.", "structure": {"cell": {"a": 5.529, "b": 5.503, "c": 9.547, "beta": 125.41}, "sites": [["La", "4e", 0.255, 0.0243, 0.7496], ["Cu", "2a", 0, 0, 0], ["Fe", "2d", 0.5, 0, 0.5], ["O", "4e", 0.1823, 0.0092, 0.251], ["O", "4e", 0.2628, 0.7234, 0.0367], ["O", "4e", 0.3133, 0.2251, 0.0369]], "relaxed_in": "r²SCAN+U (U = 2.5 eV on Fe)", "before_relaxation": {"source": "a guess, made by putting other elements into another crystal's structure, and relaxing or resizing it with learned potentials", "space_group": "P2_1/c", "cell": {"a": 5.467, "b": 5.561, "c": 9.454, "beta": 125.2}, "sites": [["La", "4e", 0.256, 0.0332, 0.7502], ["Cu", "2a", 0, 0, 0], ["Fe", "2d", 0.5, 0, 0.5], ["O", "4e", 0.1908, 0.0097, 0.2546], ["O", "4e", 0.259, 0.7112, 0.0334], ["O", "4e", 0.3196, 0.2215, 0.0345]]}}, "values": {"formation_energy_eV_per_atom": -2.605, "energy_above_hull_meV_per_atom": 0, "band_gap_eV": 0.6, "gap_is_direct": false, "least_direct_gap_eV": 0.97, "density_g_per_cm3": 6.92, "volume_Å3_per_atom": 11.84, "magnetic_order": "ferrimagnetic", "kind_of_order_is_decided_in_this_method": true, "net_moment_μB_per_formula_unit": 3.0, "dimensions_of_bonding": 3, "is_polar": false, "nearest_neighbours_Å": {"Fe–O": 1.97, "Cu–O": 1.99, "La–O": 2.42}, "neighbours": {"La": "9 O at 2.42 to 2.96 Å [3 more O at 3.12 to 3.18 Å]", "Cu": "6 O at 1.99 Å [CuO₆ octahedron]", "Fe": "6 O (4 at 1.97 and 2 at 1.98 Å) [FeO₆ octahedron]", "O1": "1 Fe at 1.98 Å, 1 Cu at 1.99 Å (Fe–O–Cu 158°) and 3 La (1 at 2.42, 1 at 2.60 and 1 at 2.96 Å)", "O2": "1 Fe at 1.97 Å, 1 Cu at 1.99 Å (Fe–O–Cu 160°) and 3 La (1 at 2.47, 1 at 2.63 and 1 at 2.79 Å)", "O3": "1 Fe at 1.97 Å, 1 Cu at 1.99 Å (Fe–O–Cu 160°) and 3 La (1 at 2.47, 1 at 2.62 and 1 at 2.80 Å)"}, "shortest_distances_of_other_pairs_Å": {"La–Cu": 3.26, "La–Fe": 3.26, "La–La": 3.86, "Cu–Fe": 3.89}, "lowest_mixture_of_other_formulas": [{"formula": "LaCuO3", "space_group": "R-3c", "share_of_atoms": 0.5, "formation_energy_eV_per_atom": -2.355, "structure_is_from": "the Materials Project"}, {"formula": "LaFeO3", "space_group": "Pnma", "share_of_atoms": 0.5, "formation_energy_eV_per_atom": -2.848, "structure_is_from": "the Materials Project"}], "energy_above_that_mixture_meV_per_atom": -4}, "notes_on_the_results": {"notes": ["The relaxed crystal is itself among the listed phases, one built by analogy with a form of Pr₂CuFeO₆.", "Occupations of the d shells' natural orbitals, out of 1 for each spin, with U = 2.5 eV on Fe: Fe, majority 1.00 × 3, 0.95 × 2 and minority 0.30, 0.29, 0.11 × 3.", "The band gap is indirect, from the zone-boundary point k = (0.5, 0, −1) to a point near k = (0, 0, 0.14). Both edges of the gap belong to the majority spin. The least direct gap within one spin lies at the zone-boundary point k = (0.5, 0, −1). Here k is in the reciprocal axes of the conventional cell.", "The crystal has moments on Cu, which has no U, and in our tests on such compounds the gap in r²SCAN+U was typically a third of HSE06's."]}, "run_times": {"relaxation_and_ground_state": ["The learned potential PET-OMat, first guess at the structure, which DFT may not use (20 atoms): 8 s on 4 vCPUs (Intel Xeon).", "r²SCAN+U single point (20 atoms, 36 k-points, spin-polarised): 61 s on 4 vCPUs (AMD EPYC).", "r²SCAN+U single point (20 atoms, 72 k-points, spin-polarised, light settings): 21 s on 16 vCPUs (AMD EPYC).", "r²SCAN+U relaxation, 3 runs (spin-polarised): from 29 s (20 atoms, 72 k-points, 6 steps) to 60 s (40 atoms, 36 k-points, 5 steps) on 16 vCPUs (AMD EPYC), summing to 2.1 min.", "r²SCAN+U single point, 22 runs (spin-polarised): from 8 s (20 atoms, 96 k-points, light settings) to 1.7 min (80 atoms, 32 k-points, light settings) on 16 vCPUs (AMD EPYC), summing to 13 min.", "r²SCAN+U single point, 2 runs (20 atoms): 24 s (36 k-points, spin-polarised) and 26 s (72 k-points, light settings) on 4 vCPUs (AMD EPYC).", "r²SCAN+U single point with band energies, 2 runs (20 atoms, 150 k-points, spin-polarised): 29 s (bands at 39 k-points) and 44 s (bands at 181 k-points) on 16 vCPUs (AMD EPYC).", "Together these used 4.7 vCPU-hours."]}}